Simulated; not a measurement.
{"formula": "RbYGeSe3", "space_group": "P2_1/m", "property": "spin–orbit splittings at the band edges", "method": {"name": "r²SCAN with spin–orbit coupling", "program": "dft", "known_error": "In our tests on 11 semiconductors with no atom heavier than tellurium, r²SCAN's split-off energies were typically 5% under the measured ones (in Carrier and Wei, arXiv:cond-mat/0403409), while its gaps are usually too narrow, and its spin splittings have had only one test against measurement (Sakano et al., arXiv:1205.3005)."}, "notes": ["The bands, and so the gap, were made self-consistent with spin–orbit coupling, with no atom moved.", "The crystal has an inversion, which with time reversal keeps every level twofold, so no band's spins are split.", "Coordinates of k are in the reciprocal axes of the conventional cell.", "The remaining notes are on the crystal's structure and ground state.", "The gap in r²SCAN+rVV10 is typically 20 to 30% too narrow, by our tests."], "structure": {"cell": {"a": 8.725, "b": 4.021, "c": 11.098, "beta": 110.06}, "sites": [["Rb", "2e", 0.2345, 0.25, 0.2809], ["Y", "2e", 0.6355, 0.25, 0.1567], ["Ge", "2e", 0.1262, 0.25, 0.5572], ["Se", "2e", 0.1126, 0.25, 0.7738], ["Se", "2e", 0.6062, 0.25, 0.8956], ["Se", "2e", 0.6709, 0.25, 0.4251]], "relaxed_in": "r²SCAN+rVV10", "starting_structure": "a calculated one from the Alexandria database"}, "values": {"r²SCAN_gap_without_the_coupling_eV": 1.22, "r²SCAN_gap_with_the_coupling_eV": 1.2, "valence_top_at": "near k = (0, 0.08, 0)", "conduction_bottom_at": "Γ", "valence_spin_splitting_meV": 0, "valence_spin_splitting_coefficient_α_eV_Å": 0, "conduction_spin_splitting_meV": 0, "conduction_spin_splitting_coefficient_α_eV_Å": 0}, "ground_state": {"method": "r²SCAN+rVV10", "program": "dft", "energy_above_hull_meV_per_atom": 27, "magnetic_order": "none"}, "notes_on_the_results": {"notes": ["Without the coupling, neither edge is a threefold level that lies clear of the other bands, so no split-off energy is given."]}, "run_times": {"this_property": ["r²SCAN single point, 2 runs (12 atoms): 12 s (30 k-points) and 22 s (120 k-points) on 4 vCPUs (AMD EPYC).", "r²SCAN single point with band energies (12 atoms, 30 k-points, bands at 69 k-points): 8 s on 16 vCPUs (AMD EPYC).", "r²SCAN single point with band energies, 2 runs (12 atoms, 30 k-points): 16 s (bands at 15 k-points) and 19 s (bands at 34 k-points) on 4 vCPUs (AMD EPYC).", "r²SCAN+SOC single point with band energies (12 atoms, 30 k-points, with a search for the band edges over many further k-points): 27 s on 16 vCPUs (AMD EPYC).", "Together these used 14 vCPU-minutes."]}}